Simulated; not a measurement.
{"formula": "Gd4Co3Ga16", "space_group": "P4/mmm", "property": "electric field gradients and quadrupole couplings", "method": {"name": "r²SCAN", "program": "dft", "known_error": "In our tests on 74 crystals, none a known magnet or with a U, 83 quadrupole couplings lay typically 10% from the measured ones, but small ones can be far off, and in four salts with nearly degenerate d orbitals Fe's Mössbauer splittings were mostly 1.6 to 3 times too large."}, "notes": ["The gradients are for atoms at rest. Vzz is the tensor's principal value of largest size. A coupling is the size of eQVzz/h, for the isotope's tabulated quadrupole moment Q (Stone, IAEA, INDC(NDS)-0833, 2021). A site's number counts its element's sites in the structure's order.", "Spin–orbit coupling is left out, which can move the gradients at and beside Gd. In our tests it moved some heavy elements' by next to nothing, and Bi's in Bi₂Se₃ by over half.", "The gradient at Gd is less sure than the known error says: in our tests on three metals, Gd's was 0.4 to 1.6 times the measured one.", "The gradients are those of the magnetic state, whose order, uneven filling of the orbitals or slight distortion can give a site a gradient or an asymmetry that the structure's symmetry forbids. Where it makes a site's atoms differ, the largest is given. An NQR line leaves out the hyperfine field of that order, which would split it.", "The remaining notes are on the crystal's structure and ground state.", "r²SCAN can choose the wrong magnetic order in a metal."], "caution": "Some of these results are doubtful; see the notes after them.", "values": {"sites": {"Gd": {"Vzz_1e21_V_per_m2": 4.04, "asymmetry": 0.91, "isotope": "155Gd", "quadrupole_coupling_size_MHz": 124, "highest_NQR_line_MHz": 70.0}, "Co1": {"Vzz_1e21_V_per_m2": -1.09, "asymmetry": 0.0, "isotope": "59Co", "quadrupole_coupling_size_MHz": 11.1, "highest_NQR_line_MHz": 2.37}, "Co2": {"Vzz_1e21_V_per_m2": 1.13, "asymmetry": 0.01, "isotope": "59Co", "quadrupole_coupling_size_MHz": 11.4, "highest_NQR_line_MHz": 2.45}, "Ga1": {"Vzz_1e21_V_per_m2": -1.91, "asymmetry": 0.0, "Vzz_axis": "along c (towards a neighbouring Co)", "isotope": "69Ga", "quadrupole_coupling_size_MHz": 7.88, "highest_NQR_line_MHz": 3.94}, "Ga2": {"Vzz_1e21_V_per_m2": 6.43, "asymmetry": 0.0, "Vzz_axis": "along c", "isotope": "69Ga", "quadrupole_coupling_size_MHz": 26.6, "highest_NQR_line_MHz": 13.3}, "Ga3": {"Vzz_1e21_V_per_m2": 3.36, "asymmetry": 0.18, "Vzz_axis": "along c", "isotope": "69Ga", "quadrupole_coupling_size_MHz": 13.9, "highest_NQR_line_MHz": 6.99}, "Ga4": {"Vzz_1e21_V_per_m2": 13.2, "asymmetry": 0.34, "Vzz_axis": "at 87° to its shortest bond (to Co)", "isotope": "69Ga", "quadrupole_coupling_size_MHz": 54.6, "highest_NQR_line_MHz": 27.8}}}, "structure": {"cell": {"a": 5.999, "c": 11.057}, "sites": [["Gd", "4i", 0, 0.5, 0.1956], ["Co", "1a", 0, 0, 0], ["Co", "2e", 0, 0.5, 0.5], ["Ga", "2g", 0, 0, 0.2194], ["Ga", "2h", 0.5, 0.5, 0.1929], ["Ga", "4j", 0.281, 0.281, 0], ["Ga", "8r", 0.249, 0.249, 0.3858]], "relaxed_in": "r²SCAN", "starting_structure": "a calculated one from the Materials Project"}, "ground_state": {"method": "r²SCAN", "program": "dft", "energy_above_hull_meV_per_atom": 0, "magnetic_order": "antiferromagnetic"}, "notes_on_the_results": {"notes": ["By Löwdin's projections, Ga2's p orbital along the axis of Vzz holds 0.60 electrons, and the two across it 0.73 each on average; Ga3's p orbital along the axis of Vzz holds 0.68 electrons, and the two across it 0.72 each on average; Ga4's p orbital along the axis of Vzz holds 0.52 electrons, and the two across it 0.78 each on average. These counts move charge from anions to cations, so they compare only between sites with like neighbours, and to about 0.03 electron. In our tests such counts followed large changes of a gradient, but not always those of about 10%.", "At Gd, Co1 and Co2, a coarser mesh of k-points may change the gradient by up to a quarter, or by 0.04 × 10²¹ V/m² where it is small.", "Where the asymmetry is near 1, Vzz's sign and axis say little."]}, "run_times": {"this_property": ["r²SCAN single point with electric field gradients, 2 runs (23 atoms, spin-polarised): 2.8 min (216 k-points) and 6.6 min (486 k-points) on 16 vCPUs (Intel Xeon).", "r²SCAN single point (23 atoms, 216 k-points, spin-polarised): 3.3 min on 16 vCPUs (Intel Xeon).", "Together these used 3.4 vCPU-hours."]}}